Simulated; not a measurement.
{"formula": "VMoPt4", "space_group": "Pmmm", "property": "Bader charges", "method": {"name": "r²SCAN, with Bader's analysis of the density", "program": "our DFT code", "known_error": "In our tests on over 100 crystals, our DFT code's and VASP's mean charges of an element differed by 0.01 e in the median, and by about 0.3 e at most, in perchlorates, where our DFT code's match a calculation with all the electrons."}, "notes": ["Sites are numbered by element in the order of the structure's list, and are given only where an element's atoms differ by 0.05 e or more.", "A Bader charge is not an oxidation state: in a salt it's usually smaller, and in an alloy it also counts how the atoms share the space.", "Our own script averages the atoms' charges, and gives any maximum of the density on a bond between two like atoms of a non-metal or metalloid to those atoms.", "Electrons between the atoms, as in an electride, count as an atom's unless the density has a maximum there.", "The values leave out spin–orbit coupling."], "caution": "The crystal's structure or ground state is in some doubt; see the notes after the results.", "structure": {"cell": {"a": 2.747, "b": 3.898, "c": 8.318}, "sites": [["V", "1a", 0, 0, 0], ["Mo", "1h", 0.5, 0.5, 0.5], ["Pt", "2q", 0, 0, 0.3355], ["Pt", "2t", 0.5, 0.5, 0.1613]], "relaxed_in": "r²SCAN", "starting_structure": "a calculated one from the Open Quantum Materials Database"}, "values": {"mean_charges_e": {"V": 1.3, "Mo": 1.09, "Pt": -0.6}, "charges_of_unlike_sites_e": {"Pt1": -0.56, "Pt2": -0.64}, "mean_basin_volumes_Å3": {"V": 9.5, "Mo": 12.4, "Pt": 16.8}}, "ground_state": {"method": "r²SCAN", "program": "our DFT code", "energy_above_hull_meV_per_atom": 0, "magnetic_order": "antiferromagnetic"}, "notes_on_the_results": {"notes": ["The remaining notes are on the crystal's structure and ground state.", "Only some starts reach its moments, and DFT often gives such a metal moments that the real one lacks, so this one's may not be real."]}, "run_times": {"this_property": ["Our DFT code, r²SCAN single point with Bader charges (12 atoms, 495 k-points, spin-polarised): 43 s on 16 vCPUs (AMD EPYC)."]}}